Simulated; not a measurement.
{"formula": "BaPt2Ga2", "space_group": "P2_1/c", "property": "surface energy and work function", "of": {"face": "(1 0 0)", "termination": "Ga, with Pt at 0.58 Å and Ba at 1.76 Å beneath it as cut"}, "method": {"name": "r²SCAN on a slab", "program": "dft", "known_error": "In our r²SCAN tests, work functions were 0.2 eV too low on average and up to 0.7 (37 faces of 16 crystals), and five elements' mean surface energies within 21% of measurement; compounds' are untested."}, "notes": ["The surface stress is rough: in our test on one face of a metal, it went from 0.8 to 1.9 N/m with the mesh and the thickness.", "The cut breaks 14.7 Ba–Ga (3.56 to 3.66 Å), 7.4 Ba–Pt (3.88 Å), 7.4 Pt–Ga (2.44 Å) and 3.7 Pt–Pt (2.94 Å) bonds per nm², for the two new faces together.", "The slab is bare and stoichiometric. A learned potential (PET-OMat) chose its cut and starting positions, from which r²SCAN relaxed it. A reconstruction may have been missed, and no other thickness was tried.", "The values leave out spin–orbit coupling."], "caution": "The crystal's structure or ground state is in some doubt; see the notes after the results.", "structure": {"cell": {"a": 8.483, "b": 6.612, "c": 8.208, "beta": 95.76}, "sites": [["Ba", "4e", 0.2333, 0.1097, 0.0007], ["Pt", "4e", 0.145, 0.6711, 0.1747], ["Pt", "4e", 0.3727, 0.5981, 0.8936], ["Ga", "4e", 0.074, 0.5755, 0.8741], ["Ga", "4e", 0.4414, 0.6536, 0.1914]], "relaxed_in": "r²SCAN", "starting_structure": "a calculated one from the Materials Project", "slab": {"atoms": 40, "thickness_A": 16.9, "surface_cell": {"a": 6.61, "b": 8.21, "gamma": 90.0}}}, "values": {"surface_energy_J_per_m2": 1.02, "work_function_eV": 4.24, "tensile_surface_stress_averaged_over_directions_N_per_m": 0.9, "outer_atoms_move_out_from_slab_middle_A": {"Ga": 0.14}}, "ground_state": {"method": "r²SCAN", "program": "dft", "energy_above_hull_meV_per_atom": 0, "magnetic_order": "none"}, "notes_on_the_results": {"notes": ["Another cut of this face gives 1.02 J/m².", "The remaining notes are on the crystal's structure and ground state.", "Learned potentials relaxed some other structures of this formula and put them higher, and DFT didn't calculate them, so one may still be lower."]}, "run_times": {"this_property": ["The learned potential PET-OMat, first guess at the structure, which DFT may not use (20 atoms): 12 s on 4 vCPUs (AMD EPYC).", "The learned potential PET-OMat, screening and relaxations of candidate slabs, 3 runs (at most 112 atoms): from 69 s (1 face) to 4.9 min (15 faces) on 16 vCPUs, summing to 7.2 min.", "r²SCAN relaxation in a fixed cell (40 atoms, 20 k-points, cell with vacuum, 6 steps): 84 s on 16 vCPUs (AMD EPYC).", "r²SCAN single point, 7 runs: from 62 s to 2.6 min (both of those: 40 atoms, 63 k-points, cell with vacuum) on 16 vCPUs (Intel Xeon), summing to 12 min.", "r²SCAN relaxation in a fixed cell, 3 runs (40 atoms, 30 k-points, cell with vacuum, 5 steps): 1.7 to 2.0 min each on 16 vCPUs (Intel Xeon), summing to 5.5 min.", "Together these used 7.0 vCPU-hours.", "These runs were for 4 cuts of its faces together."]}}